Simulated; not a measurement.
{"material": "amorphous SiO₂/largely crystalline HfO₂ with an oxide layer of 50% Be and 50% Mg", "family": "dipole layers between amorphous silica and largely crystalline hafnia", "design": {"dopant": "Mg", "codopant": "Be", "share": 50}, "added_cations_1e14_per_cm2": {"Be": 3.63, "Mg": 3.63}, "method": "Learned potentials made this structure. NEP89 quenched the two films, and PET-MAD relaxed them, and then, with every mass set to 25 u, melted the middle of the stack at 5000 K, held it at 3200 K for 4.5 ps, cooled it to 1400 K in 9 ps and then to 100 K, and relaxed it. r²SCAN at 500 eV (PAW, Γ point, dipole correction) then relaxed it for up to 12 steps, towards 0.12 eV/Å. Atoms tagged 0 stayed where the potentials put them, and those tagged 2 moved as one body. The undoped stacks' and crystalline oxides' values were calculated beforehand in the DFT code, with the same PAW files. A threshold shift is the vacuum step of a blank, which is the same stack with a layer of HfO₂, less this stack's.", "check_against_measurements": "This method missed its check: for six elements, differences between mean shifts were 0.32 V off, where 0.25 was allowed and predicting no change gives 0.44. That supports a large change's direction, and not its size. The other quantities are unchecked. No measured shift was compared for Be.", "limits": "There is no silicon channel, gate metal or fixed charge, and the layer was put at the interface by hand. The potentials have no explicit long-range electrostatics. PET-MAD's energies favour large dipoles more than r²SCAN's do, so it probably exaggerates differences between layers. The slab's free faces can set its gap. The melt's height is fixed by an assumed volume for each oxide, which the added thickness mostly repeats.", "note": "This is one small glass. Its step scatters from glass to glass by 0.6 to 1.2 V, depending on the layer, so only the mean of many is a prediction. A state's shares are as the DFT code divides it among the atoms, and another division would give other shares.", "zero_of_the_shifts": "The blank only adds HfO₂ to HfO₂, which should shift nothing, yet its vacuum step lies 0.26 ± 0.05 V from that of the stack with no layer, for an unknown cause. So the zero of these shifts is unsure by about that much, and those from the blank were mostly more negative than the measured ones. This layer's mean shift is negative from the blank and positive from the stack with no layer, so the calculation doesn't show which way it moves a threshold.", "threshold_shift_of_all_cells_V": {"mean": -0.134, "standard_error": 0.073, "cells": 125, "mean_from_the_stack_with_no_layer": 0.137}, "left_out_of_the_mean_because": "the gap was under 0.2 eV", "r2SCAN": {"vacuum_step_hafnia_less_silica_eV": -3.579, "slab_gap_eV": 0.042, "highest_filled_state_shares": {"Si": 0.05, "O": 0.95, "Hf": 0.0, "Mg": 0.0, "Be": 0.0}, "lowest_empty_state_shares": {"Si": 0.0, "O": 0.39, "Hf": 0.61, "Mg": 0.0, "Be": 0.0}, "threshold_shift_V": 2.958, "largest_force_left_eV_per_angstrom": 0.101, "dopants": {"Be": {"effective_coordination_number": 3.05, "oxygen_bond_angstrom": 1.568, "share_of_its_oxygens_on_Si": 0.25, "share_of_its_oxygens_on_Hf": 0.75}, "Mg": {"effective_coordination_number": 4.33, "oxygen_bond_angstrom": 2.051, "share_of_its_oxygens_on_Si": 0.12, "share_of_its_oxygens_on_Hf": 0.88}}, "Si_O_Si_bridges": 44, "oxygens_on_one_Si": 8, "O_O_bonds": 0}, "structure_from_the_learned_potentials": {"cell_angstrom": [10.5, 10.5, 28.0], "elements": "Si O O Si Si O O O O Si O O O Si O Si O Si O O O O Si O Si Si Si Si O O Si O O O Si Si Si Si O O O O Si O O O Si O O O O O O O O Si O O O O O O O O O Si O Si O Si O Si O O O Hf O O Hf O Hf Hf Hf O O Hf Hf O Hf O O O Hf O Hf O O O O O Hf Hf O O Hf O Hf O O O O O O Hf Hf O O Hf O O O O O Hf O Hf O O O Hf O Hf O O O Hf Hf O O Hf O O O O O Mg Be Be O Be O Mg Mg O O Mg Be O O O", "tags": "0111101011101010110111000111001100110100100001010011111111011110001000012122112121212112222112111121222122111121111221221211222222122112121121211111111111111111", "positions_angstrom": [[6.169, 8.598, 8.501], [1.343, 2.009, 11.627], [9.442, 3.054, 9.854], [8.951, 10.137, 10.946], [7.169, 5.993, 11.52], [3.147, 6.063, 6.742], [3.593, 5.147, 13.1], [7.966, 6.501, 5.998], [5.252, 8.022, 9.691], [8.803, 4.697, 13.482], [7.627, 2.303, 11.894], [3.481, 0.656, 8.162], [5.588, 3.252, 13.688], [1.668, 5.991, 7.432], [7.39, 9.91, 11.368], [1.436, 3.488, 6.133], [9.781, 0.365, 12.154], [0.593, 1.118, 12.758], [7.749, 8.847, 8.692], [3.065, 2.919, 14.382], [5.297, 0.821, 10.232], [1.203, 6.383, 12.838], [9.06, 3.06, 6.478], [9.16, 4.525, 7.123], [2.323, 1.757, 8.349], [8.465, 3.457, 11.066], [6.808, 2.172, 13.318], [2.514, 5.846, 12.037], [2.502, 4.258, 5.12], [5.231, 5.897, 5.342], [8.748, 7.802, 9.449], [7.294, 4.548, 10.773], [0.892, 1.212, 8.871], [1.892, 6.64, 8.912], [4.742, 7.709, 11.17], [2.427, 3.063, 11.002], [6.396, 6.218, 6.486], [0.632, 6.316, 14.347], [6.425, 4.864, 7.423], [9.197, 1.808, 7.512], [7.793, 5.867, 13.041], [5.918, 7.503, 7.341], [6.14, 3.351, 6.846], [2.119, 2.193, 6.797], [5.834, 2.175, 7.916], [2.812, 2.806, 9.467], [3.899, 4.96, 5.769], [3.252, 7.119, 11.381], [10.445, 3.09, 5.538], [4.702, 3.563, 6.097], [9.941, 5.17, 14.537], [4.904, 9.162, 11.904], [1.989, 4.612, 11.134], [7.028, 6.708, 16.573], [5.68, 6.523, 11.77], [5.846, 10.448, 11.495], [3.797, 2.86, 11.846], [8.948, 0.621, 9.701], [7.493, 2.953, 5.963], [4.537, 6.33, 15.655], [7.955, 7.003, 10.599], [9.673, 8.773, 10.399], [0.157, 2.177, 13.989], [9.209, 6.753, 8.33], [0.376, 6.528, 6.511], [5.028, 0.92, 8.58], [6.433, 8.842, 14.741], [9.854, 1.72, 8.994], [5.696, 10.062, 8.08], [9.309, 6.097, 6.881], [1.32, 4.409, 7.493], [4.056, 3.593, 13.25], [7.47, 10.187, 21.062], [9.081, 6.469, 18.508], [2.216, 2.451, 22.828], [5.72, 3.823, 21.353], [9.498, 4.135, 12.138], [4.737, 3.29, 16.811], [3.972, 6.406, 22.456], [3.598, 5.716, 18.04], [2.22, 3.821, 21.355], [1.141, 9.34, 15.072], [9.219, 9.073, 21.355], [4.291, 0.889, 17.894], [5.722, 5.261, 22.879], [7.516, 2.73, 18.664], [0.31, 7.518, 18.756], [7.468, 7.661, 20.871], [0.472, 6.408, 22.456], [0.467, 7.66, 20.871], [9.219, 7.702, 22.829], [5.795, 8.864, 19.223], [5.589, 5.238, 16.991], [5.721, 0.011, 22.878], [0.624, 2.53, 18.577], [2.682, 8.046, 14.972], [8.048, 3.432, 14.191], [7.513, 1.06, 17.577], [2.217, 7.701, 22.831], [5.112, 0.298, 15.485], [2.219, 9.072, 21.357], [7.471, 6.408, 22.455], [3.964, 7.66, 20.872], [9.814, 0.134, 15.696], [0.47, 1.158, 22.453], [0.47, 10.185, 21.065], [9.169, 10.149, 17.558], [7.519, 9.001, 17.111], [2.125, 1.181, 19.09], [9.319, 3.619, 19.164], [0.466, 2.409, 20.869], [0.909, 5.803, 17.964], [9.918, 1.029, 18.656], [9.165, 1.994, 15.275], [7.422, 7.542, 18.608], [9.22, 0.011, 22.879], [3.963, 2.409, 20.87], [3.807, 2.671, 18.686], [0.471, 4.937, 21.066], [2.22, 0.01, 22.879], [10.167, 3.148, 16.634], [5.717, 2.452, 22.824], [2.186, 3.883, 19.268], [4.202, 7.488, 18.83], [2.222, 5.26, 22.88], [3.97, 1.158, 22.454], [9.217, 2.452, 22.825], [3.97, 4.936, 21.065], [5.717, 7.702, 22.827], [9.22, 3.823, 21.353], [7.433, 4.112, 17.248], [7.47, 1.159, 22.452], [3.969, 10.185, 21.065], [0.615, 9.048, 17.337], [2.241, 2.748, 17.059], [5.719, 9.073, 21.354], [2.556, 10.106, 17.949], [7.465, 2.412, 20.868], [5.67, 3.392, 19.235], [3.813, 1.728, 15.852], [9.221, 5.261, 22.879], [9.173, 8.864, 19.195], [7.471, 4.938, 21.063], [2.278, 8.475, 19.217], [10.49, 7.708, 14.802], [5.851, 10.218, 17.44], [3.051, 6.519, 15.31], [6.286, 10.412, 14.497], [5.806, 0.816, 12.891], [7.12, 8.073, 15.844], [2.325, 0.246, 16.082], [1.383, 3.601, 15.417], [4.574, 8.449, 15.299], [5.864, 6.259, 18.787], [4.104, 8.814, 17.309], [9.329, 4.86, 17.476], [2.22, 5.146, 18.295], [1.433, 10.441, 13.463], [7.427, 1.157, 14.515], [1.789, 5.584, 15.259]]}, "structure_after_r2SCAN": {"cell_angstrom": [10.5, 10.5, 28.0], "elements": "Si O O Si Si O O O O Si O O O Si O Si O Si O O O O Si O Si Si Si Si O O Si O O O Si Si Si Si O O O O Si O O O Si O O O O O O O O Si O O O O O O O O O Si O Si O Si O Si O O O Hf O O Hf O Hf Hf Hf O O Hf Hf O Hf O O O Hf O Hf O O O O O Hf Hf O O Hf O Hf O O O O O O Hf Hf O O Hf O O O O O Hf O Hf O O O Hf O Hf O O O Hf Hf O O Hf O O O O O Mg Be Be O Be O Mg Mg O O Mg Be O O O", "tags": "0111101011101010110111000111001100110100100001010011111111011110001000012122112121212112222112111121222122111121111221221211222222122112121121211111111111111111", "positions_angstrom": [[6.169, 8.598, 8.501], [1.503, 2.035, 11.651], [9.559, 3.092, 9.864], [9.058, 10.156, 10.934], [7.342, 6.101, 11.607], [3.147, 6.063, 6.742], [3.788, 5.19, 13.098], [7.966, 6.501, 5.998], [5.344, 8.034, 9.752], [9.026, 4.806, 13.549], [7.838, 2.397, 11.91], [3.481, 0.656, 8.162], [5.78, 3.252, 13.715], [1.668, 5.991, 7.432], [7.513, 9.917, 11.416], [1.436, 3.488, 6.133], [9.96, 0.349, 12.113], [0.73, 1.136, 12.752], [7.749, 8.847, 8.692], [3.31, 2.988, 14.393], [5.37, 0.816, 10.244], [1.41, 6.445, 12.92], [9.06, 3.06, 6.478], [9.16, 4.525, 7.123], [2.323, 1.757, 8.349], [8.657, 3.572, 11.098], [7.028, 2.2, 13.293], [2.666, 5.884, 12.049], [2.502, 4.258, 5.12], [5.231, 5.897, 5.342], [8.811, 7.845, 9.42], [7.461, 4.651, 10.867], [0.892, 1.212, 8.871], [1.892, 6.64, 8.912], [4.879, 7.758, 11.24], [2.56, 3.091, 11.002], [6.396, 6.218, 6.486], [0.898, 6.412, 14.442], [6.425, 4.864, 7.423], [9.197, 1.808, 7.512], [8.006, 5.975, 13.114], [5.918, 7.503, 7.341], [6.14, 3.351, 6.846], [2.119, 2.193, 6.797], [5.834, 2.175, 7.916], [2.859, 2.804, 9.461], [3.899, 4.96, 5.769], [3.396, 7.168, 11.431], [10.445, 3.09, 5.538], [4.702, 3.563, 6.097], [10.156, 5.327, 14.612], [5.036, 9.212, 11.977], [2.124, 4.633, 11.197], [7.404, 6.951, 16.624], [5.852, 6.626, 11.891], [5.976, 10.477, 11.502], [3.968, 2.904, 11.817], [8.916, 0.682, 9.734], [7.493, 2.953, 5.963], [4.89, 6.307, 15.688], [8.101, 7.105, 10.668], [9.777, 8.842, 10.301], [0.268, 2.185, 13.959], [9.209, 6.753, 8.33], [0.376, 6.528, 6.511], [5.028, 0.92, 8.58], [6.798, 8.999, 14.832], [9.854, 1.72, 8.994], [5.696, 10.062, 8.08], [9.309, 6.097, 6.881], [1.32, 4.409, 7.493], [4.258, 3.64, 13.208], [8.061, 10.371, 21.098], [9.662, 6.736, 18.339], [2.808, 2.636, 22.864], [6.312, 4.007, 21.388], [9.687, 4.236, 12.187], [5.223, 3.46, 16.861], [4.563, 6.591, 22.491], [4.216, 5.838, 18.17], [2.811, 4.006, 21.391], [1.565, 9.462, 15.106], [9.81, 9.257, 21.391], [4.808, 1.029, 17.936], [6.314, 5.445, 22.914], [8.188, 2.871, 18.669], [0.888, 7.728, 18.789], [8.06, 7.845, 20.907], [1.063, 6.592, 22.491], [1.058, 7.844, 20.906], [9.811, 7.887, 22.864], [6.357, 9.044, 19.256], [6.078, 5.384, 17.06], [6.313, 0.196, 22.914], [1.144, 2.677, 18.622], [3.082, 8.096, 15.032], [8.28, 3.566, 14.306], [8.105, 1.351, 17.306], [2.808, 7.886, 22.866], [5.61, 0.588, 15.518], [2.81, 9.256, 21.392], [8.063, 6.592, 22.49], [4.556, 7.844, 20.908], [10.302, 0.292, 15.778], [1.061, 1.343, 22.489], [1.061, 10.37, 21.1], [9.696, 10.362, 17.623], [8.072, 9.221, 17.142], [2.547, 1.25, 19.067], [9.911, 3.905, 19.214], [1.057, 2.594, 20.904], [1.556, 6.032, 18.101], [10.143, 1.375, 18.781], [9.384, 2.103, 15.364], [7.97, 7.724, 18.626], [9.811, 0.195, 22.914], [4.555, 2.594, 20.905], [4.396, 2.809, 18.716], [1.063, 5.121, 21.101], [2.812, 0.194, 22.915], [10.612, 3.265, 16.679], [6.308, 2.637, 22.86], [2.748, 4.006, 19.303], [4.787, 7.667, 18.875], [2.814, 5.444, 22.916], [4.562, 1.343, 22.489], [9.808, 2.637, 22.86], [4.562, 5.12, 21.101], [6.309, 7.887, 22.862], [9.812, 4.008, 21.388], [7.969, 4.309, 17.325], [8.062, 1.344, 22.487], [4.56, 10.37, 21.101], [1.157, 9.279, 17.408], [2.728, 2.878, 17.101], [6.311, 9.258, 21.39], [3.121, 10.24, 17.902], [8.057, 2.596, 20.904], [6.279, 3.476, 19.259], [4.269, 1.949, 15.829], [9.812, 5.446, 22.914], [9.735, 9.06, 19.254], [8.062, 5.123, 21.098], [2.876, 8.658, 19.246], [10.87, 7.833, 14.969], [6.365, 10.42, 17.286], [3.386, 6.542, 15.328], [6.632, 10.525, 14.462], [6.014, 0.862, 12.902], [7.596, 8.288, 15.888], [2.851, 0.366, 16.037], [1.746, 3.671, 15.494], [5.018, 8.32, 15.317], [6.45, 6.423, 18.877], [4.683, 8.926, 17.29], [9.858, 5.039, 17.448], [2.821, 5.3, 18.388], [1.63, 10.487, 13.457], [7.8, 1.202, 14.394], [2.07, 5.658, 15.327]]}, "run_times": ["melt and quench of 2 cells with the learned potential PET-MAD, 64 runs (160 atoms): 2,148 to 7,943 s each on 4 vCPUs (AMD EPYC, Intel Xeon).", "r²SCAN relaxation, 126 runs (160 atoms): 101 to 791 s each on 16 vCPUs (AMD EPYC, Intel Xeon).", "HSE06 single point, 4 runs (160 atoms): 426 to 880 s each on 16 vCPUs (AMD EPYC, Intel Xeon)."]}